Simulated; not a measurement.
{"material": "Sr₀.₅Pb₀.₅Hf₀.₂₅Ti₀.₇₅O₃/LaScO₃ on Sr₀.₅Pb₀.₅Hf₀.₂₅Ti₀.₇₅O₃(001)", "family": "junctions of perovskite oxides", "design": {"substrate": "Sr0.5Pb0.5Hf0.25Ti0.75O3", "face": "001", "first": "Sr0.5Pb0.5Hf0.25Ti0.75O3", "second": "LaScO3"}, "junction": "Sr₀.₅Pb₀.₅Hf₀.₂₅Ti₀.₇₅O₃/LaScO₃ on Sr₀.₅Pb₀.₅Hf₀.₂₅Ti₀.₇₅O₃(001)", "structure": "perovskite", "substrate": "Sr₀.₅Pb₀.₅Hf₀.₂₅Ti₀.₇₅O₃", "face": "(001)", "method": {"program": "dft", "version": "0.2.0 for most permittivities and relaxations of superlattices", "settings": "PAW at 520 eV. Each layer is relaxed in r²SCAN as a strained bulk crystal. Its band edges are those of a dielectric-dependent hybrid, which is PBE0 with its share of exact exchange set once to the inverse of the layer's electronic permittivity in r²SCAN. r²SCAN adds the shifts from a finer k-mesh and from spin–orbit coupling. The potentials at the atoms of an r²SCAN superlattice line up the two layers, whose middles are held while the interfaces relax, and the barriers are the mean of its two interfaces'."}, "check_against_measurements": {"summary": "The barrier for holes was compared with five measured junctions (Schafranek et al., 2011; Treske et al., 2015; Baniecki et al., 2017; Kim et al., 2019; Hoffmann et al., 2026), which are too few for a verdict. Two of the five are photoemission values that their authors think 0.3 and 0.4 eV too small, and two more junctions were left out since laboratories disagree. Its mean error was 0.58 eV in a value, more than the measured values' mean size of 0.34 eV, and 0.43 eV in a change between two junctions, which beats predicting no change (0.73 eV) only through one of the five. Two barriers calculated as 1.1 eV were measured as 0.16 and 0.30 eV, and one calculated as −0.54 eV as 0.15 eV. HSE06, which hadn't been chosen beforehand, did better on the same five, with 0.37 eV in a value and 0.16 eV in a change. The barrier for electrons did worse than predicting no change, with a mean error of 1.2 eV on six junctions, whose values were derived from valence offsets and gaps, or from tunnelling fits that their authors call underestimates (Kim et al., 2017 and 2019; Cho et al., 2021). Alloys and the gaps are unchecked.", "properties": {"barrier for holes": {"bar": "missed, with too few cases, an error in a change of 0.43 eV, against a bar of 0.35 and 0.73 for predicting no change, and an error in a value of 0.58 eV, against a bar of 0.17", "least_change_taken_as_resolved": "0.75 eV"}}, "failed": {"barrier for electrons": "an error in a change of 0.83 eV, against a bar of 0.13 and 0.27 for predicting no change"}}, "warnings": "An alloy is one small ordered cell, the interfaces are undoped, and the atoms don't vibrate. Whether a layer could be grown, or would relax its strain, separate or take another structure, is untested. Each bulk layer keeps a centre of inversion, so a ferroelectric is calculated unpolarised. The superlattice's free planes can polarise. In five junctions with a titanate, barring their moves in the plane changed the r²SCAN line-up by up to 0.05 eV. Relaxed in the DFT code's r²SCAN, eleven alloys' lattice constants lay from 0.1% below to 0.8% above the interpolated ones, so an alloy's strains can be out by that much. Two B cations in equal amounts are in rock-salt order, whose gap may be far from a random alloy's. The layers share an AO plane at one interface and a BO₂ plane at the other, and the barriers are the mean of the two. Those planes leave no charge even where the cations' valences differ, so any electron gas is left out.", "definitions": "The barrier for electrons is the second layer's conduction edge less the first's, and that for holes is the first's valence edge less the second's. Of the four methods, the last is the result, and the only one that the check against measurements speaks of. The substrate only sets the lattice in the plane. Strain is positive under tension, against a lattice that in an alloy is interpolated linearly between calculated ones.", "barriers_from_the_first_layer_into_the_second_eV": {"r²SCAN": {"electrons": 2.316, "holes": 0.377}, "HSE06": {"electrons": 2.529, "holes": 0.667}, "dielectric-dependent hybrid": {"electrons": 2.668, "holes": 0.857}, "that hybrid with spin–orbit coupling": {"electrons": 2.69, "holes": 0.859}}, "calculated_alignment": "straddling (type I)", "layers": [{"material": "Sr₀.₅Pb₀.₅Hf₀.₂₅Ti₀.₇₅O₃", "is_an_ordered_model_of_an_alloy": true, "strains_along_the_cell_vectors_in_the_plane_percent": [0.0, 0.0], "principal_strains_in_the_plane_percent": [0.0, 0.0], "strain_along_the_growth_percent": 0.39, "mean_bonds_A": {"Hf–O": 2.064, "Ti–O": 1.974}, "mean_B_O_B_angles_degrees": {"in the plane": 167.7, "across the plane": 171.2}, "electronic_permittivity_r2scan": 6.06, "share_of_exact_exchange": 0.165, "orbitals_of_the_edges_r2scan": {"valence": {"O 2p": 0.752, "Pb 6s": 0.245}, "conduction": {"Ti 3d": 0.997}}, "gap_eV": {"r²SCAN": 1.797, "HSE06": 2.625, "dielectric-dependent hybrid": 2.683, "that hybrid with spin–orbit coupling": 2.659}, "structure_before_relaxing_A": {"symbols": ["O", "O", "O", "O", "O", "O", "O", "O", "O", "O", "O", "O", "Hf", "Ti", "Ti", "Ti", "Sr", "Pb", "Sr", "Pb"], "cell": [[5.607, 0.0, 0.0], [0.0, 5.607, 0.0], [0.0, 0.0, 7.93]], "positions": [[1.261575, 1.541925, -0.198237], [4.065075, 1.261575, 0.198237], [1.541925, 4.345425, -0.198237], [4.345425, 4.065075, 0.198237], [0.280368, 0.0, 1.9825], [2.523132, 2.8035, 1.9825], [1.261575, 1.541925, 4.163237], [4.065075, 1.261575, 3.766763], [1.541925, 4.345425, 4.163237], [4.345425, 4.065075, 3.766763], [-0.280368, 0.0, 5.9475], [3.083868, 2.8035, 5.9475], [0.0, 0.0, 0.0], [2.8035, 2.8035, 0.0], [0.0, 0.0, 3.965], [2.8035, 2.8035, 3.965], [2.8035, 0.0, 1.9825], [0.0, 2.8035, 1.9825], [2.8035, 0.0, 5.9475], [0.0, 2.8035, 5.9475]]}, "structure_after_relaxing_A": {"symbols": ["O", "O", "O", "O", "O", "O", "O", "O", "O", "O", "O", "O", "Hf", "Ti", "Ti", "Ti", "Sr", "Pb", "Sr", "Pb"], "cell": [[5.607, 0.0, 0.0], [0.0, 5.607, 0.0], [0.012585, -0.02582, 7.961206]], "positions": [[1.260414, 1.613699, 7.820557], [3.937653, 1.215719, 0.059764], [1.681932, 4.365462, 7.901442], [4.359171, 3.967482, 0.14065], [0.148247, 0.043434, 2.054917], [2.658647, 2.757978, 2.009527], [1.461455, 1.33791, 4.105215], [4.231227, 1.410877, 3.915531], [1.388358, 4.170303, 4.045675], [4.15813, 4.24327, 3.855991], [5.471338, -0.069253, 5.906289], [2.960938, 2.823203, 5.951679], [-0.0, 0.0, -0.0], [2.8035, 2.8035, -0.0], [0.006293, -0.01291, 3.980603], [2.809793, 2.79059, 3.980603], [2.806623, -0.021411, 2.050579], [0.030044, 2.786308, 2.055583], [2.812962, -0.004409, 5.910627], [-0.017459, 2.794873, 5.905623]]}}, {"material": "LaScO₃", "is_an_ordered_model_of_an_alloy": false, "strains_along_the_cell_vectors_in_the_plane_percent": [-2.2, -2.2], "principal_strains_in_the_plane_percent": [-2.2, -2.2], "strain_along_the_growth_percent": 1.82, "mean_bonds_A": {"Sc–O": 2.085}, "mean_B_O_B_angles_degrees": {"in the plane": 148.2, "across the plane": 150.7}, "electronic_permittivity_r2scan": 4.65, "share_of_exact_exchange": 0.215, "orbitals_of_the_edges_r2scan": {"valence": {"O 2p": 0.959, "La 5p": 0.011, "La 5d": 0.019, "La 4f": 0.006}, "conduction": {"O 2p": 0.027, "Sc 3d": 0.632, "La 5d": 0.113, "La 4f": 0.227}}, "gap_eV": {"r²SCAN": 4.49, "HSE06": 5.821, "dielectric-dependent hybrid": 6.208, "that hybrid with spin–orbit coupling": 6.208}, "structure_before_relaxing_A": {"symbols": ["O", "O", "O", "O", "O", "O", "O", "O", "O", "O", "O", "O", "Sc", "Sc", "Sc", "Sc", "La", "La", "La", "La"], "cell": [[5.607, 0.0, 0.0], [0.0, 5.607, 0.0], [0.0, 0.0, 8.215822]], "positions": [[1.261575, 1.541925, -0.205413], [4.065075, 1.261575, 0.205413], [1.541925, 4.345425, -0.205413], [4.345425, 4.065075, 0.205413], [0.280326, 0.0, 2.053955], [2.523174, 2.8035, 2.053955], [1.261575, 1.541925, 4.313324], [4.065075, 1.261575, 3.902498], [1.541925, 4.345425, 4.313324], [4.345425, 4.065075, 3.902498], [-0.280326, 0.0, 6.161866], [3.083826, 2.8035, 6.161866], [0.0, 0.0, 0.0], [2.8035, 2.8035, 0.0], [0.0, 0.0, 4.107911], [2.8035, 2.8035, 4.107911], [2.8035, 0.0, 2.053955], [0.0, 2.8035, 2.053955], [2.8035, 0.0, 6.161866], [0.0, 2.8035, 6.161866]]}, "structure_after_relaxing_A": {"symbols": ["O", "O", "O", "O", "O", "O", "O", "O", "O", "O", "O", "O", "Sc", "Sc", "Sc", "Sc", "La", "La", "La", "La"], "cell": [[5.607, 0.0, 0.0], [0.0, 5.607, 0.0], [0.0, 0.0, 8.25472]], "positions": [[1.141016, 1.665604, 7.829257], [3.944516, 1.137896, 0.425463], [1.662484, 4.469104, 7.829257], [4.465984, 3.941396, 0.425463], [0.521169, 0.141498, 2.06368], [2.282331, 2.944998, 2.06368], [1.141016, 1.665604, 4.552823], [3.944516, 1.137896, 3.701897], [1.662484, 4.469104, 4.552823], [4.465984, 3.941396, 3.701897], [5.085831, -0.141498, 6.19104], [3.324669, 2.662002, 6.19104], [0.0, 0.0, -0.0], [2.8035, 2.8035, -0.0], [0.0, 0.0, 4.12736], [2.8035, 2.8035, 4.12736], [2.864723, -0.212349, 2.06368], [-0.061223, 2.591151, 2.06368], [2.742277, 0.212349, 6.19104], [0.061223, 3.015849, 6.19104]]}}], "superlattice": {"thicknesses_A": {"LaScO₃": 22.7, "Sr₀.₅Pb₀.₅Hf₀.₂₅Ti₀.₇₅O₃": 25.9}, "atoms_held": [1, 3, 6, 8, 11, 14, 17, 20, 23, 26, 29, 31, 34, 36, 39, 42, 45, 48, 51, 53, 56, 59, 63, 66, 70, 73, 76, 79, 82, 85, 89, 92, 95, 98, 102, 105, 108, 111, 115, 118], "structure_before_relaxing_A": {"symbols": ["O", "O", "O", "O", "O", "O", "O", "O", "O", "O", "O", "O", "O", "O", "O", "O", "O", "O", "O", "O", "O", "O", "O", "O", "O", "O", "O", "O", "O", "O", "O", "O", "O", "Sc", "Sc", "Sc", "Sc", "Sc", "Sc", "Sc", "Sc", "Sc", "Sc", "Sc", "La", "La", "La", "La", "La", "La", "La", "La", "La", "La", "La", "O", "O", "O", "O", "O", "O", "O", "O", "O", "O", "O", "O", "O", "O", "O", "O", "O", "O", "O", "O", "O", "O", "O", "O", "O", "O", "O", "O", "O", "O", "O", "O", "O", "O", "O", "O", "O", "O", "O", "Hf", "Hf", "Hf", "Ti", "Ti", "Ti", "Ti", "Ti", "Ti", "Ti", "Ti", "Ti", "Ti", "Sr", "Sr", "Sr", "Pb", "Pb", "Pb", "Sr", "Sr", "Sr", "Sr", "Pb", "Pb", "Pb"], "cell": [[5.607, 0.0, 0.0], [0.0, 5.607, 0.0], [0.040901, -0.083915, 48.5744]], "positions": [[1.181917, 1.581689, 48.148937], [1.141016, 1.665604, 7.829257], [1.141016, 1.665604, 16.083977], [3.944516, 1.137896, 8.680183], [3.944516, 1.137896, 16.934903], [1.703385, 4.385189, 48.148937], [1.662484, 4.469104, 7.829257], [1.662484, 4.469104, 16.083977], [4.465984, 3.941396, 8.680183], [4.465984, 3.941396, 16.934903], [0.521169, 0.141498, 2.06368], [0.521169, 0.141498, 10.3184], [0.521169, 0.141498, 18.57312], [2.282331, 2.944998, 2.06368], [2.282331, 2.944998, 10.3184], [2.282331, 2.944998, 18.57312], [1.141016, 1.665604, 4.552823], [1.141016, 1.665604, 12.807543], [1.141016, 1.665604, 21.062263], [3.944516, 1.137896, 3.701897], [3.944516, 1.137896, 11.956617], [3.944516, 1.137896, 20.211337], [1.662484, 4.469104, 4.552823], [1.662484, 4.469104, 12.807543], [1.662484, 4.469104, 21.062263], [4.465984, 3.941396, 3.701897], [4.465984, 3.941396, 11.956617], [4.465984, 3.941396, 20.211337], [5.085831, 5.465502, 6.19104], [5.085831, 5.465502, 14.44576], [3.324669, 2.662002, 6.19104], [3.324669, 2.662002, 14.44576], [3.324669, 2.662002, 22.70048], [-0.0, -0.0, 0.0], [5.607, -0.0, 8.25472], [5.607, -0.0, 16.50944], [2.8035, 2.8035, 8.25472], [2.8035, 2.8035, 16.50944], [5.607, -0.0, 4.12736], [5.607, -0.0, 12.38208], [5.607, -0.0, 20.6368], [2.8035, 2.8035, 4.12736], [2.8035, 2.8035, 12.38208], [2.8035, 2.8035, 20.6368], [2.864723, 5.394651, 2.06368], [2.864723, 5.394651, 10.3184], [2.864723, 5.394651, 18.57312], [5.545777, 2.591151, 2.06368], [5.545777, 2.591151, 10.3184], [5.545777, 2.591151, 18.57312], [2.742277, 0.212349, 6.19104], [2.742277, 0.212349, 14.44576], [0.061223, 3.015849, 6.19104], [0.061223, 3.015849, 14.44576], [0.061223, 3.015849, 22.70048], [1.250975, 1.633064, 24.550132], [1.26356, 1.607244, 32.511338], [1.276145, 1.581424, 40.472544], [3.940799, 1.209264, 24.750545], [3.953384, 1.183444, 32.711751], [3.965969, 1.157624, 40.672957], [3.937653, 1.215719, 0.059764], [1.672493, 4.384827, 24.631017], [1.685078, 4.359007, 32.592223], [1.697663, 4.333187, 40.553429], [4.362317, 3.961027, 24.831431], [4.374902, 3.935207, 32.792637], [4.387487, 3.909387, 40.753843], [4.359171, 3.967482, 0.14065], [0.151393, 0.036979, 26.745698], [0.163978, 0.011159, 34.706904], [0.176563, -0.014661, 42.66811], [2.661793, 2.751523, 26.700308], [2.674378, 2.725703, 34.661514], [2.686963, 2.699883, 42.62272], [1.464601, 1.331455, 28.795996], [1.477186, 1.305635, 36.757202], [1.489771, 1.279815, 44.718408], [4.234373, 1.404422, 28.606312], [4.246958, 1.378602, 36.567518], [4.259543, 1.352782, 44.528724], [1.391504, 4.163848, 28.736456], [1.404089, 4.138028, 36.697662], [1.416674, 4.112208, 44.658868], [4.161276, 4.236815, 28.546772], [4.173861, 4.210995, 36.507978], [4.186446, 4.185175, 44.469184], [5.461899, 5.557112, 22.635864], [5.474484, 5.531292, 30.59707], [5.487069, 5.505472, 38.558276], [5.499654, 5.479652, 46.519482], [2.964084, 2.816748, 30.64246], [2.976669, 2.790928, 38.603666], [2.989254, 2.765108, 46.564872], [5.610146, -0.006455, 24.690781], [5.622731, -0.032275, 32.651987], [5.635316, -0.058095, 40.613193], [2.806646, 2.797045, 24.690781], [2.819231, 2.771225, 32.651987], [2.831816, 2.745405, 40.613193], [2.8035, 2.8035, -0.0], [5.616439, -0.019365, 28.671384], [5.629024, -0.045185, 36.63259], [5.641609, -0.071005, 44.593796], [2.812939, 2.784135, 28.671384], [2.825524, 2.758315, 36.63259], [2.838109, 2.732495, 44.593796], [2.809769, -0.027866, 26.74136], [2.822354, -0.053686, 34.702566], [2.834939, 5.527494, 42.663772], [0.03319, 2.779853, 26.746364], [0.045775, 2.754033, 34.70757], [0.05836, 2.728213, 42.668776], [2.803523, 0.014956, 22.640202], [2.816108, -0.010864, 30.601408], [2.828693, -0.036684, 38.562614], [2.841278, -0.062504, 46.52382], [5.592687, 2.788418, 30.596404], [5.605272, 2.762598, 38.55761], [5.617857, 2.736778, 46.518816]]}, "structure_after_relaxing_A": {"symbols": ["O", "O", "O", "O", "O", "O", "O", "O", "O", "O", "O", "O", "O", "O", "O", "O", "O", "O", "O", "O", "O", "O", "O", "O", "O", "O", "O", "O", "O", "O", "O", "O", "O", "Sc", "Sc", "Sc", "Sc", "Sc", "Sc", "Sc", "Sc", "Sc", "Sc", "Sc", "La", "La", "La", "La", "La", "La", "La", "La", "La", "La", "La", "O", "O", "O", "O", "O", "O", "O", "O", "O", "O", "O", "O", "O", "O", "O", "O", "O", "O", "O", "O", "O", "O", "O", "O", "O", "O", "O", "O", "O", "O", "O", "O", "O", "O", "O", "O", "O", "O", "O", "Hf", "Hf", "Hf", "Ti", "Ti", "Ti", "Ti", "Ti", "Ti", "Ti", "Ti", "Ti", "Ti", "Sr", "Sr", "Sr", "Pb", "Pb", "Pb", "Sr", "Sr", "Sr", "Sr", "Pb", "Pb", "Pb"], "cell": [[5.607, 0.0, 0.0], [0.0, 5.607, 0.0], [0.040901, -0.083915, 48.5744]], "positions": [[1.313998, 1.556521, 48.425102], [1.141016, 1.665604, 7.829257], [1.139793, 1.66531, 16.078792], [3.944516, 1.137896, 8.680183], [3.939976, 1.133714, 16.933702], [1.74112, 4.310912, 48.442219], [1.662484, 4.469104, 7.829257], [1.661044, 4.468127, 16.083155], [4.465984, 3.941396, 8.680183], [4.464961, 3.941405, 16.940896], [0.457058, 0.12015, 2.068532], [0.521169, 0.141498, 10.3184], [0.512106, 0.142122, 18.558631], [2.35387, 2.893642, 2.024688], [2.282331, 2.944998, 10.3184], [2.294598, 2.92954, 18.562615], [1.127994, 1.679817, 4.517983], [1.141016, 1.665604, 12.807543], [1.093723, 1.693292, 21.001777], [3.926623, 1.120944, 3.702029], [3.944516, 1.137896, 11.956617], [3.936279, 1.133379, 20.224557], [1.677994, 4.481285, 4.507895], [1.662484, 4.469104, 12.807543], [1.616868, 4.420967, 20.974338], [4.484779, 3.920565, 3.69735], [4.465984, 3.941396, 11.956617], [4.460173, 3.923228, 20.264812], [5.088006, 5.461377, 6.186105], [5.085831, 5.465502, 14.44576], [3.32027, 2.659735, 6.180722], [3.324669, 2.662002, 14.44576], [3.223396, 2.760186, 22.758561], [0.027385, -0.061034, 0.022304], [5.607, 0.0, 8.25472], [5.602823, 0.001698, 16.503835], [2.8035, 2.8035, 8.25472], [2.804627, 2.80183, 16.506274], [5.591642, 0.000104, 4.121104], [5.607, 0.0, 12.38208], [5.623009, -0.005134, 20.604251], [2.817153, 2.803174, 4.111343], [2.8035, 2.8035, 12.38208], [2.774389, 2.791414, 20.614555], [2.836054, 5.419981, 2.02298], [2.864723, 5.394651, 10.3184], [2.858013, 5.392966, 18.579032], [5.562899, 2.604523, 2.030756], [5.545777, 2.591151, 10.3184], [5.544313, 2.595899, 18.583177], [2.738689, 0.209819, 6.176369], [2.742277, 0.212349, 14.44576], [0.062209, 3.012064, 6.178937], [0.061223, 3.015849, 14.44576], [0.054083, 3.010007, 22.610485], [1.253237, 1.621384, 24.369542], [1.26356, 1.607244, 32.511338], [1.259382, 1.598314, 40.48089], [3.940957, 1.233083, 24.896925], [3.953384, 1.183444, 32.711751], [3.960863, 1.172682, 40.685244], [3.998647, 1.283179, 0.366442], [1.573922, 4.308935, 24.443259], [1.685078, 4.359007, 32.592223], [1.686896, 4.341165, 40.541827], [4.328606, 3.993198, 24.914953], [4.374902, 3.935207, 32.792637], [4.358436, 3.936113, 40.763584], [4.328049, 4.000349, 0.415968], [0.244954, -0.117405, 26.747572], [0.163978, 0.011159, 34.706904], [0.201365, 0.073948, 42.68697], [2.586077, 2.783984, 26.71065], [2.674378, 2.725703, 34.661514], [2.644836, 2.745455, 42.635806], [1.452354, 1.29435, 28.803163], [1.477186, 1.305635, 36.757202], [1.456652, 1.405818, 44.770467], [4.2165, 1.31156, 28.565757], [4.246958, 1.378602, 36.567518], [4.207121, 1.387382, 44.475316], [1.429383, 4.138208, 28.803543], [1.404089, 4.138028, 36.697662], [1.450578, 4.226445, 44.730746], [4.192768, 4.146223, 28.514201], [4.173861, 4.210995, 36.507978], [4.1984, 4.223217, 44.49596], [5.230974, 5.476208, 22.692423], [5.448032, 5.460347, 30.594425], [5.487069, 5.505472, 38.558276], [5.412371, 5.676858, 46.529002], [3.004518, 2.786071, 30.653338], [2.976669, 2.790928, 38.603666], [3.074886, 2.720639, 46.623572], [5.584544, 0.073273, 24.689476], [5.622731, -0.032275, 32.651987], [5.640989, -0.074763, 40.628234], [2.844988, 2.836947, 24.651943], [2.819231, 2.771225, 32.651987], [2.842373, 2.742086, 40.611454], [2.768117, 2.792105, -0.00644], [5.619704, 0.102462, 28.67563], [5.629024, -0.045185, 36.63259], [5.63721, -0.195634, 44.645584], [2.772733, 2.870645, 28.650068], [2.825524, 2.758315, 36.63259], [2.880298, 2.655025, 44.597731], [2.807009, 0.005444, 26.77554], [2.822354, -0.053686, 34.702566], [2.846715, 5.469525, 42.661501], [-0.014976, 2.945953, 26.777951], [0.045775, 2.754033, 34.70757], [0.126917, 2.601108, 42.670368], [2.761377, 0.165138, 22.642742], [2.807484, 0.041427, 30.623521], [2.828693, -0.036684, 38.562614], [2.842966, -0.08378, 46.542127], [5.531343, 2.887632, 30.626688], [5.605272, 2.762598, 38.55761], [5.684667, 2.549701, 46.554598]]}}, "run_times": ["r²SCAN relaxation of a strained layer in the DFT code, 4 runs (20 atoms): 34 to 76 s each on 16 vCPUs (AMD EPYC).", "r²SCAN bands and permittivity of a strained layer in the DFT code, 2 runs (20 atoms): 95 to 178 s each on 16 vCPUs (AMD EPYC, Intel Xeon).", "r²SCAN, HSE06, dielectric-dependent hybrid and spin–orbit levels of a strained layer in the DFT code, 2 runs (20 atoms): 167 to 308 s each on 16 vCPUs (AMD EPYC, Intel Xeon).", "r²SCAN relaxation of the superlattice (120 atoms): 318 s on 16 vCPUs (AMD EPYC)."]}